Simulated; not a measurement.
{"formula": "NdPd2Si2", "space_group": "I4/mmm", "property": "shifts of the vibrations at Γ with pressure", "method": {"name": "harmonic modes at Γ, from force constants by perturbation theory in r²SCAN, in cells with 2% less and more volume, with the shape and atoms relaxed", "program": "Our DFT code, with our own scripts for the modes and their slopes", "known_error": "In our only test on a metal, Sb, the slope was nearly twice the measured one, while in 14 insulators without moments, half of 62 measured slopes, all under 10 cm⁻¹ per GPa, were met within 0.4."}, "notes": ["A Grüneisen parameter is −d ln ν/d ln V, and a slope is that times the frequency over the bulk modulus, both at zero pressure and 0 K.", "In our tests, two codes' Grüneisen parameters differed by up to 0.15 for lines above 170 cm⁻¹, and mostly by up to 0.4 for those from 90 to 150, and none under 90 was compared. For a line near 90 cm⁻¹ that pressure softens fast, they were −5.9 and −4.4.", "In our tests on 20 non-magnetic metals in r²SCAN, 1.5 times the k-points along each axis changed the highest line's Grüneisen parameter by 3% or less in 18, and by 10 and 14% in the other two.", "The k-points can move a metal's low modes far: in our tests a denser mesh raised one by half in one metal, and made a large imaginary one real in another.", "Our tests of these vibrations against measurement had no crystal with a partly filled 4f shell in the core.", "The remaining notes are on the crystal's structure and ground state.", "Nd is calculated as trivalent, with its 4f electrons held in the core, so their moment and levels are left out. Its PAW file is pslibrary's, regenerated with an added f projector that was set by agreement with VASP."], "caution": "Some of these results are doubtful; see the notes after them.", "values": {"highest_mode_slope_cm-1_per_GPa": 7.9, "highest_mode_gruneisen_parameter": 2.66, "least_gruneisen_parameter_of_modes_from_50_cm-1": 1.63, "modes": [{"frequency_cm-1": 114, "symmetry": "B1g", "allowed_in": "Raman", "gruneisen_parameter": 2.1, "slope_cm-1_per_GPa": 1.8, "kinetic_energy_and_motion": "Pd 100%"}, {"frequency_cm-1": 119, "symmetry": "Eg", "allowed_in": "Raman", "gruneisen_parameter": 2.9, "slope_cm-1_per_GPa": 2.5, "kinetic_energy_and_motion": "Pd 91%"}, {"frequency_cm-1": 121, "symmetry": "Eu", "allowed_in": "infrared", "gruneisen_parameter": 2.2, "slope_cm-1_per_GPa": 2.0, "kinetic_energy_and_motion": "Nd 62%, Pd 38%"}, {"frequency_cm-1": 145, "symmetry": "A2u", "allowed_in": "infrared", "gruneisen_parameter": 2.1, "slope_cm-1_per_GPa": 2.3, "kinetic_energy_and_motion": "Nd 65%, Pd 30%"}, {"frequency_cm-1": 258, "symmetry": "A2u", "allowed_in": "infrared", "gruneisen_parameter": 1.64, "slope_cm-1_per_GPa": 3.2, "kinetic_energy_and_motion": "Si 81%, Pd 19%; stretches Pd–Si"}, {"frequency_cm-1": 280, "symmetry": "Eu", "allowed_in": "infrared", "gruneisen_parameter": 2.03, "slope_cm-1_per_GPa": 4.2, "kinetic_energy_and_motion": "Si 86%; stretches Pd–Si"}, {"frequency_cm-1": 296, "symmetry": "Eg", "allowed_in": "Raman", "gruneisen_parameter": 1.63, "slope_cm-1_per_GPa": 3.6, "kinetic_energy_and_motion": "Si 91%; stretches Pd–Si"}, {"frequency_cm-1": 399, "symmetry": "A1g", "allowed_in": "Raman", "gruneisen_parameter": 2.66, "slope_cm-1_per_GPa": 7.9, "kinetic_energy_and_motion": "Si 100%; stretches Si–Si and Pd–Si"}], "bulk_modulus_GPa": 134, "percent_change_of_axes_for_1_percent_of_volume": {"a": 0.38, "c": 0.23}}, "structure": {"cell": {"a": 4.223, "c": 9.918}, "sites": [["Nd", "2a", 0, 0, 0], ["Pd", "4d", 0, 0.5, 0.25], ["Si", "4e", 0, 0, 0.38]], "relaxed_in": "r²SCAN", "starting_structure": "a calculated one from the Materials Project"}, "ground_state": {"method": "r²SCAN", "program": "our DFT code", "energy_above_hull_meV_per_atom": 0, "magnetic_order_without_4f_moments": "none"}, "notes_on_the_results": {"notes": ["If it's really a metal, free electrons largely hide the infrared lines.", "A separate calculation of its harmonic spectrum, by frozen waves, found no imaginary mode at its own wavevectors.", "The remaining notes are on the crystal's structure and ground state.", "Learned potentials relaxed some other structures of this formula and put them higher, and DFT didn't calculate them, so one may still be lower."]}, "run_times": {"this_property": ["Our DFT code, r²SCAN relaxation in a fixed cell, 7 runs (5 atoms, 972 k-points): from 17 s (1 step) to 27 s (3 steps) on 4 vCPUs (Intel Xeon), summing to 2.6 min.", "Our DFT code, r²SCAN DFPT Γ-point phonons with their ground state, 3 runs (5 atoms, 972 k-points): 1.9 to 2.2 min each on 16 vCPUs (Intel Xeon), summing to 6.1 min.", "Together these used 1.8 vCPU-hours."]}}